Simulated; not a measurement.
{"formula": "Mn4CoRu", "space_group": "Cmmm", "property": "Mössbauer parameters", "of": {"nucleus": "99Ru"}, "method": {"name": "r²SCAN", "program": "dft", "known_error": "In our tests its isomer shifts missed 11 measured ones by 0.06 mm/s on average, of a range of 1.9."}, "notes": ["The parameters are for atoms at rest. Velocities are for the γ ray of 89.4 keV. The coupling is eQVzz, for the excited level's tabulated quadrupole moment Q of +231 mb (Stone, IAEA, INDC(NDS)-0833, 2021).", "The hyperfine field rests on the calculated magnetic order, leaves out its orbital and dipolar parts, which can be as large, and isn't given as a value. In our tests on two oxides, with parallel spins, it was 0.9 and 2.9 times the measured one.", "The isomer shift is against Ru metal, from the density at the nucleus by a straight line that is fitted to the measured shifts of 11 sites. Four of those are complex ions, which we calculated in salts of our own choice. We haven't compared this nucleus's calculated couplings with measured ones.", "The gradients are those of the magnetic state, whose order, uneven filling of the orbitals or slight distortion can give a site a gradient or an asymmetry that the structure's symmetry forbids.", "The remaining notes are on the crystal's structure and ground state.", "r²SCAN puts the magnetic metals Cr, Fe and Co too low in energy beside many of their compounds, so one that has been made can seem unstable, most of all where that element is among its competing phases.", "r²SCAN can give a metal moments that are too large, or that the real one lacks, and can choose the wrong order.", "r²SCAN's large moments on Mn made several metals' volumes over 5% too large in our tests."], "caution": "The crystal's structure or ground state is in some doubt; see the notes after the results.", "structure": {"cell": {"a": 3.842, "b": 11.18, "c": 3.688}, "sites": [["Mn", "4i", 0, 0.3387, 0], ["Mn", "4j", 0, 0.1588, 0.5], ["Co", "2a", 0, 0, 0], ["Ru", "2c", 0.5, 0, 0.5]], "relaxed_in": "r²SCAN", "starting_structure": "a calculated one from the Alexandria database"}, "values": {"sites": {"Ru": {"isomer_shift_mm_per_s": -0.03, "quadrupole_coupling_mm_per_s": 0.13, "Vzz_1e21_V_per_m2": 1.67, "asymmetry": 0.74, "Vzz_axis": "along c", "contact_hyperfine_field_T": null}}}, "ground_state": {"method": "r²SCAN", "program": "dft", "energy_above_hull_meV_per_atom": 80, "magnetic_order": "ferrimagnetic"}, "notes_on_the_results": {"notes": ["At Ru the calculation gives a contact hyperfine field of −9.9 T, counted as positive along the crystal's net spin moment.", "By Löwdin's projections, Ru's d orbitals hold 7.62 electrons, and dxy + dx²−y² − (dxz + dyz)/2 − dz² is +0.02, with z along the axis of Vzz. These counts move charge from anions to cations, so they compare only between sites with like neighbours, and to about 0.03 electron. A positive imbalance makes Vzz more positive, but uneven p orbitals, which aren't counted, often outweigh it.", "The remaining notes are on the crystal's structure and ground state.", "The crystal's relaxation moved far from the starting structure.", "The crystal's relaxation began in space group P2/m with 6 atoms in the primitive cell, and ended within 0.03 Å of the higher symmetry of space group Cmmm."]}, "run_times": {"this_property": ["r²SCAN single point with electric field gradients, 2 runs (6 atoms, spin-polarised): 1.7 min (2,268 k-points) and 2.8 min (4,752 k-points) on 16 vCPUs (AMD EPYC).", "r²SCAN single point (6 atoms, 1,078 k-points, spin-polarised): 38 s on 16 vCPUs (AMD EPYC).", "Together these used 82 vCPU-minutes."]}}